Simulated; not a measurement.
{"formula": "Pd4AlSb", "space_group": "Pnma", "property": "electric field gradients and quadrupole couplings", "method": {"name": "r²SCAN", "program": "our DFT code", "known_error": "In our tests on 74 crystals, 83 quadrupole couplings of various elements lay typically 10% from the measured ones, and within 25% four times in five, though small ones can be far off."}, "notes": ["The gradients are for atoms at rest. Vzz is the tensor's principal value of largest size. A coupling is the size of eQVzz/h, for the isotope's tabulated quadrupole moment Q (Stone, IAEA, INDC(NDS)-0833, 2021). A site's number counts its element's sites in the structure's order.", "Spin–orbit coupling is left out, which can move the gradients at and beside Sb. In our tests it moved some heavy elements' by next to nothing, and Bi's in Bi₂Se₃ by over half."], "caution": "Some of these results are doubtful; see the notes after them.", "values": {"sites": {"Pd1": {"Vzz_1e21_V_per_m2": 3.49, "asymmetry": 0.57, "isotope": "105Pd", "quadrupole_coupling_size_MHz": 55.7, "highest_NQR_line_MHz": 15.8}, "Pd2": {"Vzz_1e21_V_per_m2": -2.4, "asymmetry": 0.26, "isotope": "105Pd", "quadrupole_coupling_size_MHz": 38.3, "highest_NQR_line_MHz": 11.3}, "Pd3": {"Vzz_1e21_V_per_m2": -2.44, "asymmetry": 0.71, "isotope": "105Pd", "quadrupole_coupling_size_MHz": 38.9, "highest_NQR_line_MHz": 10.8}, "Pd4": {"Vzz_1e21_V_per_m2": -4.01, "asymmetry": 0.4, "isotope": "105Pd", "quadrupole_coupling_size_MHz": 64.1, "highest_NQR_line_MHz": 18.7}, "Al": {"Vzz_1e21_V_per_m2": 0.88, "asymmetry": 0.49, "isotope": "27Al", "quadrupole_coupling_size_MHz": 3.1, "highest_NQR_line_MHz": 0.892}, "Sb": {"Vzz_1e21_V_per_m2": 12.0, "asymmetry": 0.44, "Vzz_axis": "along b", "isotope": "121Sb", "quadrupole_coupling_size_MHz": 158, "highest_NQR_line_MHz": 45.7}}}, "structure": {"cell": {"a": 6.897, "b": 3.611, "c": 15.541}, "sites": [["Pd", "4c", -0.0003, 0.25, 0.0663], ["Pd", "4c", 0.0641, 0.25, 0.7932], ["Pd", "4c", 0.1209, 0.25, 0.3474], ["Pd", "4c", 0.1326, 0.25, 0.55], ["Al", "4c", 0.254, 0.25, 0.9445], ["Sb", "4c", 0.2518, 0.25, 0.1871]], "relaxed_in": "r²SCAN", "starting_structure": "a calculated one from the Alexandria database"}, "ground_state": {"method": "r²SCAN", "program": "our DFT code", "energy_above_hull_meV_per_atom": 17, "magnetic_order": "none"}, "notes_on_the_results": {"notes": ["By Löwdin's projections, Sb's p orbital along the axis of Vzz holds 1.05 electrons, and the two across it 1.12 each on average. These counts move charge from anions to cations, so they compare only between sites with like neighbours, and to about 0.03 electron. In our tests an imbalance of under 0.2 electron followed the gradient poorly.", "The gradient at Pd1, Pd2, Pd3 and Pd4 is what is left of large parts that cancel. In our repeats of gradients over 0.3 × 10²¹ V/m² that passed our other checks, our DFT code's and VASP's sizes differed by over a quarter at 3 of 36 sites of Pd and 12 of 55 of Pt.", "At Pd1, Pd2, Pd3, Pd4 and Al, a coarser mesh of k-points may change the gradient by up to a quarter, or by 0.04 × 10²¹ V/m² where it is small."]}, "run_times": {"this_property": ["Our DFT code, r²SCAN single point with electric field gradients, 2 runs (24 atoms): 31 s (252 k-points) and 56 s (468 k-points) on 16 vCPUs (Intel Xeon).", "Our DFT code, r²SCAN single point (24 atoms, 252 k-points): 60 s on 16 vCPUs (Intel Xeon).", "Together these used 39 vCPU-minutes."]}}